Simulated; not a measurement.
{"formula": "AgCSO3F3", "space_group": "R-3", "property": "relaxed structure and formation energy", "method": {"name": "r²SCAN+rVV10", "program": "dft", "known_error": "On layered crystals in our tests, it missed measured formation enthalpies by 0.08 eV per atom and volumes by 1.9% on average; but in 131 F-rich crystals, r²SCAN+rVV10, mostly without a U, made every volume smaller than the measured one, by 6% on average. Its competing phases and elements may have used any of our builds. Put on one zero, their energies agreed within 0.13 meV per atom in nine of ten, but about one magnetic run in fifty ended in another state."}, "notes": ["A learned potential took the relaxation's first steps, and DFT finished it. No distortion of lower symmetry was looked for, except any that an order of spins or orbitals brings, so the crystal may be unstable against one.", "The hull is built from a list of measured and predicted phases of these elements, in the same method. Most of those were relaxed by a learned potential and then loosely by DFT, which in a few left the potential's cell as it was.", "In our tests the cohesive energies of 22 transition metals missed by 0.4 eV per atom on average, and a compound carries its elements' errors in proportion.", "Our list of phases has no other structure of this formula, so none was compared.", "r²SCAN+rVV10 puts Cu's and Ag's filled d levels too high, so such a compound's gap is typically 0.8 to 1.5 eV too narrow, and can close."], "structure": {"cell": {"a": 5.147, "c": 32.538}, "sites": [["Ag", "6c", 0, 0, 0.1654], ["C", "6c", 0, 0, 0.3831], ["S", "6c", 0, 0, 0.4399], ["O", "18f", 0.0072, 0.2784, 0.451], ["F", "18f", 0.0277, 0.2562, 0.6304]], "relaxed_in": "r²SCAN+rVV10", "before_relaxation": {"source": "a measured one from the Crystallography Open Database", "space_group": "R-3", "cell": {"a": 5.312, "c": 32.66}, "sites": [["Ag", "6c", 0, 0, 0.1655], ["C", "6c", 0, 0, 0.3863], ["S", "6c", 0, 0, 0.4429], ["O", "18f", 0.0045, 0.2651, 0.4537], ["F", "18f", 0.0117, 0.2363, 0.6264]]}}, "values": {"formation_energy_eV_per_atom": -1.352, "energy_above_hull_meV_per_atom": 127, "cohesive_energy_eV_per_atom": 4.15, "band_gap_eV": 3.33, "gap_is_direct": false, "least_direct_gap_eV": 3.94, "density_g_per_cm3": 3.43, "volume_Å3_per_atom": 13.82, "magnetic_order": "none", "dimensions_of_bonding": 2, "is_polar": false, "nearest_neighbours_Å": {"C–F": 1.33, "S–O": 1.46, "Ag–O": 2.46}, "neighbours": {"Ag": "6 O (3 at 2.46 and 3 at 2.48 Å) and 3 Ag at 2.97 Å [AgO₆ octahedron, angles 81 to 106°]", "C": "3 F at 1.33 Å and 1 S at 1.85 Å", "S": "3 O at 1.46 Å and 1 C at 1.85 Å", "O": "1 S at 1.46 Å and 2 Ag at 2.46 and 2.48 Å", "F": "1 C at 1.33 Å"}, "lowest_mixture_of_other_formulas": [{"formula": "AgSO3F", "space_group": "P2_1", "share_of_atoms": 0.476, "formation_energy_eV_per_atom": -1.321, "structure_is_from": "the Materials Project"}, {"formula": "CF4", "space_group": "C2/c", "share_of_atoms": 0.318, "formation_energy_eV_per_atom": -2.036, "structure_is_from": "the Materials Project"}, {"formula": "CO2", "space_group": "Pa-3", "share_of_atoms": 0.143, "formation_energy_eV_per_atom": -1.384, "structure_is_from": "the Materials Project"}, {"formula": "AgS2", "space_group": "Pa-3", "share_of_atoms": 0.032, "formation_energy_eV_per_atom": -0.093, "structure_is_by_analogy": true}, {"formula": "Ag2S", "space_group": "P2_1/c", "share_of_atoms": 0.032, "formation_energy_eV_per_atom": -0.107, "structure_is_from": "the Materials Project"}], "energy_above_that_mixture_meV_per_atom": 127}, "measured": ["Measured at 100 K: a = 5.312 Å and c = 32.660 Å (Grochala et al., Dalton Transactions, 2011; COD 7017956). The relaxed volume is 6.5% smaller. In the measured cell, the relaxed fractional coordinates put every atom within 0.17 Å of its measured place. One C atom's 3 nearest F in the measured crystal lie at a mean of 1.29 Å, and in the relaxed one the same atoms lie at a mean of 1.33 Å. Either the calculation or the measurement may be at fault, since published coordinates are often much less sure than the cell.", "Measured: volume 14.78 Å³/atom (100 K, diffraction)."], "notes_on_the_results": {"notes": ["Its volume ends 6% smaller than in the measured structure from which it began. The calculation leaves out thermal and zero-point expansion.", "Through its 6 O, Ag shares edges with 3 Ag, and corners with 6 S. Through its 3 F, C shares no corner. Through its 3 O, S shares corners with 6 Ag.", "The strongest bonds, judged by their lengths, form layers, and the shortest contact between those is F–F at 2.93 Å.", "The formation energy is relative to fcc Ag, graphite, orthorhombic S₈, O₂ molecules and F₂ molecules.", "No moments survive from a start with parallel spins.", "The band gap is indirect, from a point near k = (0.33, 0.34, 0.11) to Γ. The least direct gap lies at Γ. Here k is in the reciprocal axes of the conventional cell."]}, "run_times": {"relaxation_and_ground_state": ["r²SCAN+rVV10 single point (18 atoms, 49 k-points, spin-polarised): 9 s on 4 vCPUs (Intel Xeon).", "r²SCAN+rVV10 relaxation, 2 runs (18 atoms): 8 s (196 k-points, 2 steps) and 11 s (49 k-points, 10 steps) on 16 vCPUs (AMD EPYC).", "r²SCAN+rVV10 single point with band energies (18 atoms, 49 k-points, bands at 47 k-points): 8 s on 16 vCPUs (AMD EPYC).", "r²SCAN+rVV10 single point with band energies, 2 runs (18 atoms, 49 k-points): 9 s (bands at 15 k-points) and 10 s (bands at 18 k-points) on 4 vCPUs (AMD EPYC).", "Together these used 9.1 vCPU-minutes."]}}